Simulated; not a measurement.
{"formula": "FePuF6", "space_group": "P-1", "property": "orbital make-up of the electronic states", "method": {"name": "r²SCAN+U (U = 2.5 eV on Fe and 1 eV on Pu), with Löwdin's projections of the states", "program": "dft", "known_error": "We haven't tested it with a U on an f shell, and without a U another choice of orbitals often changes a share by 10 to 60% of itself, and typically moves a centre by 0.1 eV, or by 0.3 for an early metal's d and 0.7 for a metal's p."}, "notes": ["The DFT code projects the states on free atoms' orbitals, made orthogonal by Löwdin's method, and our own script averages over energy, so counts and shares are approximate.", "A shell's centre is the mean energy of the middle 80% of its filled states, over all its element's atoms, and its marks are the means around their 10% and 90% points. Its count includes its share of the bonds, so a formally empty shell has one too.", "What a shell has below the lowest energy that is counted, as in the 2s bands of N, O and F, is left out, so its count can be short.", "Energies are from the valence-band top, and states are counted down to −12 eV. A shell may have gaps between its marks, so its centre is a mean and needn't be a level. Weight in a distant band can pull a mark far out, and the centre too.", "The U lowers the filled states of the shell that it acts on and raises the empty ones, so these figures depend on its size.", "In reality the 5f states of Pu are much changed by spin–orbit coupling and by correlation, which are left out, so their figures are only a rough guide.", "The shares of the highest filled and the lowest empty state are means over any states that are degenerate with them. Those within 0.3 eV can differ, since a flatter band nearby can outweigh that state.", "The rest of the states lies in shells that aren't named, such as most elements' outer s, or in no orbital, as between the atoms. Most metals' empty p shells aren't projected on, so their neighbours' counts and shares take in part of that weight.", "The d shell of Pu is wide enough to take in part of the neighbours' states, so its weight in the filled states can be too high.", "The remaining notes are on the crystal's structure and ground state.", "The ground state's two gaps alone don't show whether spin–orbit coupling has inverted the bands.", "In our tests on five chlorides and bromides, the gap in r²SCAN with a U was up to 1.5 eV too narrow. We have tested no fluoride, whose gap may be several eV too narrow.", "With spin–orbit coupling a gap in r²SCAN+U is usually too narrow, unless the bands are inverted, so it needn't be nearer the real one than the gap without.", "r²SCAN+U can choose the wrong magnetic order, or give one to a crystal that really has none."], "caution": "The crystal's structure or ground state is in some doubt; see the notes after the results.", "structure": {"cell": {"a": 4.383, "b": 5.259, "c": 5.403, "alpha": 73.51, "beta": 68.8, "gamma": 80.78}, "sites": [["Fe", "1a", 0, 0, 0], ["Pu", "1h", 0.5, 0.5, 0.5], ["F", "2i", 0.0463, 0.7232, 0.3293], ["F", "2i", 0.3097, 0.8196, 0.7366], ["F", "2i", 0.3186, 0.2376, 0.9487]], "relaxed_in": "r²SCAN+U (U = 2.5 eV on Fe and 1 eV on Pu)", "starting_structure": "a calculated one from the Alexandria database"}, "values": {"filled_shells": {"Fe 3d": {"electrons_per_atom": 5.5, "centre_eV": -7.94, "lower_mark_eV": -9.1, "upper_mark_eV": -4.1}, "Pu 6d": {"electrons_per_atom": 0.8, "centre_eV": -5.86, "lower_mark_eV": -7.3, "upper_mark_eV": -4.5}, "Pu 5f": {"electrons_per_atom": 5.1, "centre_eV": -0.55, "lower_mark_eV": -2.6, "upper_mark_eV": 0.0}, "F 2p": {"electrons_per_atom": 5.6, "centre_eV": -5.17, "lower_mark_eV": -6.9, "upper_mark_eV": -4.0}}, "shares_within_0.3_eV_of_the_valence_band_top_percent": {"Pu 5f": 96, "F 2p": 2, "Fe 3d": 1, "the rest": 1}, "shares_within_0.3_eV_of_the_conduction_band_bottom_percent": {"Fe 3d": 91, "F 2p": 7, "Pu 5f": 2, "Pu 6d": 1, "the rest": 1}, "shares_of_the_highest_filled_state_percent": {"Pu 5f": 95, "F 2p": 4, "the rest": 1}, "shares_of_the_lowest_empty_state_percent": {"Fe 3d": 93, "F 2p": 4, "Pu 6d": 2, "the rest": 1}}, "ground_state": {"method": "r²SCAN+U", "program": "dft", "energy_above_hull_meV_per_atom": 81, "magnetic_order": "ferrimagnetic"}, "notes_on_the_results": {"notes": ["The remaining notes are on the crystal's structure and ground state.", "The crystal's relaxation moved far from the starting structure.", "The crystal's relaxation began in space group C2/m with 8 atoms in the primitive cell, and didn't keep that symmetry.", "The ground state's moments on plutonium are the spins alone, without the orbital moments that spin–orbit coupling brings. The real moments on plutonium, and their order, may be quite different, or they may vanish.", "The electrons with a U may settle in several states, and this is the lowest that a search found in this cell. An order of f orbitals can distort a crystal far more here than it really does."]}, "run_times": {"this_property": ["r²SCAN+U single point with density of states (8 atoms, 252 k-points, 1,848-point k-mesh for the density of states, spin-polarised): 86 s on 16 vCPUs (Intel Xeon)."]}}